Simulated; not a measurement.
{"formula": "YCu4Co3O12", "space_group": "Im-3", "property": "a calculation that gave no result", "of": {"calculation": "magnetocrystalline anisotropy", "settings": {"functional": "r2SCAN", "self-consistent": false}}, "method": {"name": "magnetocrystalline anisotropy, for the crystal as relaxed in r²SCAN+U (U = 2.3 eV on Co)", "program": "dft"}, "notes": ["The remaining notes are on the crystal's structure and ground state.", "r²SCAN binds monovalent Cu in oxides too weakly against divalent Cu and the metal, by about 0.1 eV for each Cu atom in our test against measurement. So it makes Cu₂O unstable against CuO and Cu, though the real one is stable.", "r²SCAN+U can choose the wrong magnetic order, or give one to a crystal that really has none."], "caution": "The crystal's structure or ground state is in some doubt; see the notes after the results.", "structure": {"cell": {"a": 7.244}, "sites": [["Y", "2a", 0, 0, 0], ["Cu", "8c", 0.25, 0.25, 0.25], ["Co", "6b", 0, 0.5, 0.5], ["O", "24g", 0, 0.1719, 0.3088]], "relaxed_in": "r²SCAN+U (U = 2.3 eV on Co)", "starting_structure": "a calculated one from the Alexandria database"}, "ground_state": {"method": "r²SCAN+U", "program": "dft", "energy_above_hull_meV_per_atom": 86, "magnetic_order": "antiferromagnetic"}, "notes_on_the_results": {"notes": ["The anisotropy is not settled, since the spins' response to spin–orbit coupling comes out unstable. An unstable response may be the method's fault, or the calculated collinear order may be no minimum.", "The remaining notes are on the crystal's structure and ground state.", "One compound that might be among its lowest competing phases, Cu₅Co₁₉O₃₂ (structure by analogy, space group R3m, with 56 atoms in its primitive cell), went uncalculated, so the energy above the hull may be too low.", "The crystal has moments on Cu, which has no U, and in our tests on such compounds the gap in r²SCAN+U was typically a third of HSE06's."]}, "run_times": {"this_calculation": ["r²SCAN single point with force-theorem magnetic anisotropy, stopped by an error, 3 runs (40 atoms, 36 k-points, spin-polarised): 2.5 to 6.2 min each on 16 vCPUs (Intel Xeon), summing to 12 min."]}}